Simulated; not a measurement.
{"formula": "FeAsO2Cl", "space_group": "P2_1/m", "property": "relaxed structure and formation energy", "method": {"name": "r²SCAN+U (U = 2.5 eV on Fe)", "program": "dft", "known_error": "On oxides and halides with a U in our tests, it missed measured formation enthalpies by 0.03 eV per atom and volumes by 1% on average. Its competing phases and elements may have used any of our builds. Put on one zero, their energies agreed within 0.13 meV per atom in nine of ten, but about one magnetic run in fifty ended in another state."}, "notes": ["A learned potential took the relaxation's first steps, and DFT finished it. No distortion of lower symmetry was looked for, except any that an order of spins or orbitals brings, so the crystal may be unstable against one.", "The hull is built from a list of measured and predicted phases of these elements, in the same method. Most of those were relaxed by a learned potential and then loosely by DFT, which in a few left the potential's cell as it was.", "The energies of the metals with a U, and of O₂, F₂ and Cl₂, each have a shift that is fitted to measured formation enthalpies.", "A label such as O1 counts that element's sites, in the structure's order.", "Our list of phases has no other structure of this formula, so none was compared.", "Its gap is called direct or indirect in the zone of the magnetic cell, which is twice as large as the crystal's primitive cell and folds its bands.", "In our tests on oxides, the gap in r²SCAN with a U missed measured ones by 0.5 eV on average, and was about as often too wide as too narrow.", "r²SCAN+U can choose the wrong magnetic order, or give one to a crystal that really has none."], "caution": "Some of these results are doubtful; see the notes after them.", "values": {"formation_energy_eV_per_atom": -1.283, "energy_above_hull_meV_per_atom": 77, "band_gap_eV": 2.77, "gap_is_direct": false, "least_direct_gap_eV": 2.88, "density_g_per_cm3": 4.34, "volume_Å3_per_atom": 15.16, "magnetic_order": "antiferromagnetic", "kind_of_order_is_decided_in_this_method": true, "net_moment_μB_per_formula_unit": 0.0, "dimensions_of_bonding": 3, "is_polar": false, "nearest_neighbours_Å": {"As–O": 1.83, "Fe–O": 2.14, "Fe–Cl": 2.47}, "neighbours": {"Fe": "4 O (2 at 2.14, 1 at 2.25 and 1 at 2.59 Å) and 3 Cl (1 at 2.47 and 2 at 2.72 Å)", "As": "4 O (1 at 1.83, 1 at 1.88 and 2 at 2.01 Å)", "O1": "3 As (1 at 1.88 and 2 at 2.01 Å) and 1 Fe at 2.59 Å", "O2": "1 As at 1.83 Å and 3 Fe (2 at 2.14 and 1 at 2.25 Å)", "Cl": "3 Fe (1 at 2.47 and 2 at 2.72 Å)"}, "shortest_distances_of_other_pairs_Å": {"Fe–Fe": 3.22}, "lowest_mixture_of_other_formulas": [{"formula": "FeAs2O4", "space_group": "P4_2/mbc", "share_of_atoms": 0.7, "formation_energy_eV_per_atom": -1.424, "structure_is_from": "the Materials Project"}, {"formula": "FeCl2", "space_group": "C2/m", "share_of_atoms": 0.3, "formation_energy_eV_per_atom": -1.209, "structure_is_from": "the Materials Project"}], "energy_above_that_mixture_meV_per_atom": 77}, "structure": {"cell": {"a": 5.906, "b": 3.782, "c": 7.025, "beta": 105}, "sites": [["Fe", "2e", 0.1951, 0.25, 0.4459], ["As", "2e", 0.149, 0.25, 0.9036], ["O", "2e", 0.9578, 0.25, 0.08], ["O", "2e", 0.9614, 0.25, 0.6522], ["Cl", "2e", 0.5461, 0.25, 0.3154]], "relaxed_in": "r²SCAN+U (U = 2.5 eV on Fe)", "before_relaxation": {"source": "a calculated one from the Alexandria database", "space_group": "P2_1/m", "cell": {"a": 5.981, "b": 3.839, "c": 7.094, "beta": 104.87}, "sites": [["Fe", "2e", 0.1943, 0.25, 0.445], ["As", "2e", 0.1498, 0.25, 0.903], ["O", "2e", 0.9575, 0.25, 0.0809], ["O", "2e", 0.9628, 0.25, 0.6498], ["Cl", "2e", 0.544, 0.25, 0.3143]]}}, "notes_on_the_results": {"notes": ["Through its 4 O and 3 Cl, Fe shares edges with 6 Fe and 2 As, and corners with 2 As. Through its 4 O, As shares edges with 2 Fe and 2 As, and corners with 2 Fe and 2 As (As–O–As 141°).", "The formation energy is relative to Fe's fitted energy, black As (not its usual form), O₂'s fitted energy and Cl₂'s fitted energy.", "The relaxed crystal is itself among the listed phases, one from Alexandria.", "Occupations of the d shells' natural orbitals, out of 1 for each spin, with U = 2.5 eV on Fe: Fe, majority 1.00 × 4, 0.99 and minority 0.99, 0.10, 0.08, 0.03 × 2.", "The electrons with a U may settle in several states, and this is the lowest that a search found in this cell."]}, "run_times": {"relaxation_and_ground_state": ["The learned potential PET-OMat, first guess at the structure, which DFT may not use (10 atoms): 11 s on 4 vCPUs (AMD EPYC).", "r²SCAN+U single point, 20 runs: from 7 s (10 atoms, 48 k-points, spin-polarised, light settings) to 28 s (20 atoms, 24 k-points, spin-polarised, light settings) on 4 vCPUs, summing to 5.4 min.", "r²SCAN+U single point, 4 runs (spin-polarised): from 8 s (10 atoms, 240 k-points) to 38 s (20 atoms, 144 k-points) on 16 vCPUs, summing to 75 s.", "r²SCAN+U search for the lowest filling of the orbitals, 2 runs (spin-polarised, light settings): 26 s (10 atoms, 16 k-points) and 33 s (20 atoms, 8 k-points) on 4 vCPUs (Intel Xeon).", "r²SCAN+U relaxation (10 atoms, 60 k-points, spin-polarised, 7 steps): 8 s on 16 vCPUs (AMD EPYC).", "r²SCAN+U single point with band energies, 3 runs (20 atoms, 144 k-points, spin-polarised): from 45 s (bands at 15 k-points) to 73 s (bands at 131 k-points) on 16 vCPUs (Intel Xeon), summing to 3.0 min.", "Together these used 96 vCPU-minutes."]}}